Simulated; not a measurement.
{"formula": "CaZrSe3", "space_group": "Pnma", "property": "orbital make-up of the electronic states", "method": {"name": "r²SCAN+rVV10, with Löwdin's projections of the states", "program": "our DFT code", "known_error": "In our tests on 61 crystals, our DFT code and VASP agreed within 0.05 eV on a centre and 1 point on a share nine times in ten, but another choice of orbitals often changes a share by 10 to 60% of itself, and typically moves a centre by 0.1 eV, or by 0.3 for an early metal's d and 0.7 for a metal's p."}, "notes": ["Our DFT code projects the states on free atoms' orbitals, made orthogonal by Löwdin's method, and our own script averages over energy, so counts and shares are approximate.", "A shell's centre is the mean energy of the middle 80% of its filled states, over all its element's atoms, and its marks are the means around their 10% and 90% points. Its count includes its share of the bonds, so a formally empty shell has one too.", "Energies are from the valence-band top, and states are counted down to −17 eV. A shell may have gaps between its marks, so its centre is a mean and needn't be a level. Weight in a distant band can pull a mark far out, and the centre too.", "The shares of the highest filled and the lowest empty state are means over any states that are degenerate with them. Those within 0.3 eV can differ, since a flatter band nearby can outweigh that state.", "The rest of the states lies in shells that aren't named, such as most elements' outer s, or in no orbital, as between the atoms. Most metals' empty p shells aren't projected on, so their neighbours' counts and shares take in part of that weight.", "The empty d shell of Ca is projected on for the shares, and not for the counts.", "The d shell of Ca is wide enough to take in part of the neighbours' states, so its weight in the filled states can be too high.", "These states are calculated without spin–orbit coupling, which would split Se 4p."], "caution": "The crystal's structure or ground state is in some doubt; see the notes after the results.", "values": {"filled_shells": {"Zr 4d": {"electrons_per_atom": 2.6, "centre_eV": null, "lower_mark_eV": null, "upper_mark_eV": -1.4}, "Se 4p": {"electrons_per_atom": 4.9, "centre_eV": -2.54, "lower_mark_eV": -4.2, "upper_mark_eV": -1.0}}, "shares_within_0.3_eV_of_the_valence_band_top_percent": {"Se 4p": 89, "Zr 4d": 7, "Ca 3d": 2, "the rest": 2}, "shares_within_0.3_eV_of_the_conduction_band_bottom_percent": {"Zr 4d": 73, "Se 4p": 12, "Ca 3d": 9, "the rest": 6}, "shares_of_the_highest_filled_state_percent": {"Se 4p": 90, "Zr 4d": 7, "Ca 3d": 1, "the rest": 2}, "shares_of_the_lowest_empty_state_percent": {"Zr 4d": 73, "Ca 3d": 14, "Se 4p": 8, "the rest": 6}}, "structure": {"cell": {"a": 8.746, "b": 3.864, "c": 14.565}, "sites": [["Ca", "4c", 0.101, 0.25, 0.201], ["Zr", "4c", 0.3068, 0.25, 0.9545], ["Se", "4c", 0.0023, 0.25, 0.3945], ["Se", "4c", 0.1749, 0.25, 0.7934], ["Se", "4c", 0.3419, 0.25, 0.543]], "relaxed_in": "r²SCAN+rVV10", "starting_structure": "a calculated one from the Alexandria database"}, "ground_state": {"method": "r²SCAN+rVV10", "program": "our DFT code", "energy_above_hull_meV_per_atom": 65, "magnetic_order": "none"}, "notes_on_the_results": {"notes": ["Part of Zr 4d lies far down, among the s bands, which pull its lower mark down to −9.3 eV, and can pull its centre too, which comes out at −3.29 eV, so neither is given as a value.", "The remaining notes are on the crystal's structure and ground state.", "In r²SCAN+rVV10, a gap as narrow as this crystal's is often half the real one, or less."]}, "run_times": {"this_property": ["Our DFT code, r²SCAN+rVV10 single point with density of states, 2 runs (20 atoms, 96 k-points, 392-point k-mesh for the density of states): 36 s to 2.2 min each on 16 vCPUs.", "Of these, the runs added for the analysis of the shells (methods run: r²SCAN+rVV10) used 9.6 vCPU-minutes.", "Of these, the runs added for the analysis of the band edges (methods run: r²SCAN+rVV10) used 36 vCPU-minutes.", "A calculation may also rest on runs that weren't added for it."]}}